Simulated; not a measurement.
{"series": "Ions by the loss of F from CHₙFCl, in the gas", "what_changes": "the number of H ligands, n", "about": "These values are gathered from the members' own records, and the series may have further members that aren't given here. A pair of members is compared in the methods that have both. The methods disagree on it if two put it in opposite orders, each by more than any stated margin, and it's otherwise too close to tell if one is within that margin. Signs are counted likewise. A percentage is null where the mean size is within the margin. Agreement between methods doesn't show that they're right.", "quantities": [{"quantity": "the threshold at 0 K of dissociative attachment, with the electron on what is lost, in eV", "methods_and_checks": ["A threshold is the least energy that an electron has to bring for the parts at rest, with no barrier or resonance calculated, and a negative one means that the step gives out energy. Single points in PySCF, in a triple-zeta basis with diffuse functions (quadruple zeta for CCSD(T)), on ωB97X-D3(BJ) structures, with a shared spin–orbit shift and, unless the value is vertical, zero-point energy. A member may never have been made. Each ion has the lowest form that any start reached. Other isomers weren't searched for, and may lie lower. Thresholds of attachment aren't checked against measurements."], "members": [{"member": "e⁻ + CFCl → CCl + F⁻", "ωB97M-V": 1.69, "PBE0-D3(BJ)": 1.67, "r²SCAN-D4": 1.65, "B2GP-PLYP-D3(BJ)": 1.49, "CCSD(T)": 1.56}, {"member": "e⁻ + CHFCl → CHCl + F⁻", "note": "The methods disagree on the spin of CHCl: the triplet is lower in PBE0-D3(BJ), by up to 0.04 eV. The relaxed CHCl is taken as the singlet in every method. In the reference determinant of CCSD(T), CHCl is a mixture of spins (⟨S²⟩ is 0.42, against 0.00 for a pure singlet), which makes CCSD(T) less sure.", "ωB97M-V": 1.47, "PBE0-D3(BJ)": 1.83, "r²SCAN-D4": 1.7, "B2GP-PLYP-D3(BJ)": 1.52, "CCSD(T)": 1.44}, {"member": "e⁻ + CH2FCl → CH2Cl + F⁻", "ωB97M-V": 1.36, "PBE0-D3(BJ)": 1.34, "r²SCAN-D4": 1.23, "B2GP-PLYP-D3(BJ)": 1.24, "CCSD(T)": 1.32}], "agreement": {"margin": 0.05, "all methods": {"on_each_member's_sign": {"agree": 3, "disagree": 0}, "on_each_pair's_order": {"agree": 2, "disagree": 1}}, "PBE0-D3(BJ) against ωB97M-V": {"on_each_member's_sign": {"agree": 3, "disagree": 0}, "on_each_pair's_order": {"agree": 2, "disagree": 1}, "mean_difference": 0.107, "mean_absolute_difference_as_percent_of_the_mean_size": 8.8, "mean_absolute_difference_in_changes_between_members_as_percent_of_their_mean_size": 115.2}, "r²SCAN-D4 against ωB97M-V": {"on_each_member's_sign": {"agree": 3, "disagree": 0}, "on_each_pair's_order": {"agree": 2, "disagree": 0, "too_close_to_tell": 1}, "mean_difference": 0.02, "mean_absolute_difference_as_percent_of_the_mean_size": 8.8, "mean_absolute_difference_in_changes_between_members_as_percent_of_their_mean_size": 109.1}, "B2GP-PLYP-D3(BJ) against ωB97M-V": {"on_each_member's_sign": {"agree": 3, "disagree": 0}, "on_each_pair's_order": {"agree": 2, "disagree": 0, "too_close_to_tell": 1}, "mean_difference": -0.09, "mean_absolute_difference_as_percent_of_the_mean_size": 8.2, "mean_absolute_difference_in_changes_between_members_as_percent_of_their_mean_size": 75.8}, "CCSD(T) against ωB97M-V": {"on_each_member's_sign": {"agree": 3, "disagree": 0}, "on_each_pair's_order": {"agree": 3, "disagree": 0}, "mean_difference": -0.0667, "mean_absolute_difference_as_percent_of_the_mean_size": 4.4, "mean_absolute_difference_in_changes_between_members_as_percent_of_their_mean_size": 30.3}}}, {"quantity": "the threshold at 0 K of dissociative ionisation, in eV", "methods_and_checks": ["A threshold is the least energy that an electron has to bring for the parts at rest, with no barrier or resonance calculated, and a negative one means that the step gives out energy. Single points in PySCF, in a triple-zeta basis with diffuse functions (quadruple zeta for CCSD(T)), on ωB97X-D3(BJ) structures, with a shared spin–orbit shift and, unless the value is vertical, zero-point energy. A member may never have been made. Each ion has the lowest form that any start reached. Other isomers weren't searched for, and may lie lower. The check that follows covers only the members that are marked as within it. On 16 measured thresholds of dissociative ionisation (of halomethanes, three hydrides and three carbonyls), ωB97M-V is off by a mean of 0.25 eV (2.1%), which passes the limit of 3% that was set beforehand, as do its trends."], "members": [{"member": "e⁻ + CFCl → CCl⁺ + F + 2 e⁻", "note": "It's within the check.", "ωB97M-V": 13.81, "PBE0-D3(BJ)": 13.97, "r²SCAN-D4": 14.03, "B2GP-PLYP-D3(BJ)": 13.73, "CCSD(T)": 13.7}, {"member": "e⁻ + CHFCl → CHCl⁺ + F + 2 e⁻", "ωB97M-V": 13.95, "PBE0-D3(BJ)": 14.04, "r²SCAN-D4": 14.07, "B2GP-PLYP-D3(BJ)": 13.87, "CCSD(T)": 13.91}, {"member": "e⁻ + CH2FCl → CH2Cl⁺ + F + 2 e⁻", "note": "It's within the check.", "ωB97M-V": 13.36, "PBE0-D3(BJ)": 13.42, "r²SCAN-D4": 13.46, "B2GP-PLYP-D3(BJ)": 13.3, "CCSD(T)": 13.36}], "agreement": {"margin": 0.05, "all methods": {"on_each_member's_sign": {"agree": 3, "disagree": 0}, "on_each_pair's_order": {"agree": 2, "disagree": 0, "too_close_to_tell": 1}}, "PBE0-D3(BJ) against ωB97M-V": {"on_each_member's_sign": {"agree": 3, "disagree": 0}, "on_each_pair's_order": {"agree": 3, "disagree": 0}, "mean_difference": 0.103, "mean_absolute_difference_as_percent_of_the_mean_size": 0.8, "mean_absolute_difference_in_changes_between_members_as_percent_of_their_mean_size": 16.9}, "r²SCAN-D4 against ωB97M-V": {"on_each_member's_sign": {"agree": 3, "disagree": 0}, "on_each_pair's_order": {"agree": 2, "disagree": 0, "too_close_to_tell": 1}, "mean_difference": 0.147, "mean_absolute_difference_as_percent_of_the_mean_size": 1.1, "mean_absolute_difference_in_changes_between_members_as_percent_of_their_mean_size": 20.3}, "B2GP-PLYP-D3(BJ) against ωB97M-V": {"on_each_member's_sign": {"agree": 3, "disagree": 0}, "on_each_pair's_order": {"agree": 3, "disagree": 0}, "mean_difference": -0.0733, "mean_absolute_difference_as_percent_of_the_mean_size": 0.5, "mean_absolute_difference_in_changes_between_members_as_percent_of_their_mean_size": 3.4}, "CCSD(T) against ωB97M-V": {"on_each_member's_sign": {"agree": 3, "disagree": 0}, "on_each_pair's_order": {"agree": 3, "disagree": 0}, "mean_difference": -0.05, "mean_absolute_difference_as_percent_of_the_mean_size": 0.4, "mean_absolute_difference_in_changes_between_members_as_percent_of_their_mean_size": 18.6}}}, {"quantity": "the threshold at 0 K of dissociative attachment, with the electron on what remains, in eV", "methods_and_checks": ["A threshold is the least energy that an electron has to bring for the parts at rest, with no barrier or resonance calculated, and a negative one means that the step gives out energy. Single points in PySCF, in a triple-zeta basis with diffuse functions (quadruple zeta for CCSD(T)), on ωB97X-D3(BJ) structures, with a shared spin–orbit shift and, unless the value is vertical, zero-point energy. A member may never have been made. Each ion has the lowest form that any start reached. Other isomers weren't searched for, and may lie lower. Thresholds of attachment aren't checked against measurements."], "members": [{"member": "e⁻ + CFCl → CCl⁻ + F", "ωB97M-V": 3.86, "PBE0-D3(BJ)": 3.62, "r²SCAN-D4": 3.57, "B2GP-PLYP-D3(BJ)": 3.66, "CCSD(T)": 3.75}, {"member": "e⁻ + CHFCl → CHCl⁻ + F", "ωB97M-V": 3.63, "PBE0-D3(BJ)": 3.71, "r²SCAN-D4": 3.69, "B2GP-PLYP-D3(BJ)": 3.62, "CCSD(T)": 3.55}, {"member": "e⁻ + CH2FCl → CH2Cl⁻ + F", "ωB97M-V": 4.03, "PBE0-D3(BJ)": 4.08, "r²SCAN-D4": 4.07, "B2GP-PLYP-D3(BJ)": 4.03, "CCSD(T)": 4.0}], "agreement": {"margin": 0.05, "all methods": {"on_each_member's_sign": {"agree": 3, "disagree": 0}, "on_each_pair's_order": {"agree": 2, "disagree": 1}}, "PBE0-D3(BJ) against ωB97M-V": {"on_each_member's_sign": {"agree": 3, "disagree": 0}, "on_each_pair's_order": {"agree": 2, "disagree": 1}, "mean_difference": -0.0367, "mean_absolute_difference_as_percent_of_the_mean_size": 3.2, "mean_absolute_difference_in_changes_between_members_as_percent_of_their_mean_size": 80.0}, "r²SCAN-D4 against ωB97M-V": {"on_each_member's_sign": {"agree": 3, "disagree": 0}, "on_each_pair's_order": {"agree": 2, "disagree": 1}, "mean_difference": -0.0633, "mean_absolute_difference_as_percent_of_the_mean_size": 3.4, "mean_absolute_difference_in_changes_between_members_as_percent_of_their_mean_size": 87.5}, "B2GP-PLYP-D3(BJ) against ωB97M-V": {"on_each_member's_sign": {"agree": 3, "disagree": 0}, "on_each_pair's_order": {"agree": 2, "disagree": 0, "too_close_to_tell": 1}, "mean_difference": -0.07, "mean_absolute_difference_as_percent_of_the_mean_size": 1.8, "mean_absolute_difference_in_changes_between_members_as_percent_of_their_mean_size": 50.0}, "CCSD(T) against ωB97M-V": {"on_each_member's_sign": {"agree": 3, "disagree": 0}, "on_each_pair's_order": {"agree": 3, "disagree": 0}, "mean_difference": -0.0733, "mean_absolute_difference_as_percent_of_the_mean_size": 1.9, "mean_absolute_difference_in_changes_between_members_as_percent_of_their_mean_size": 20.0}}}]}